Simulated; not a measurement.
{"formula": "C2H6KO10P2V2", "space_group": "P-1", "property": "effective masses", "method": {"name": "r²SCAN+U+rVV10 without spin–orbit coupling or phonons, as the bare bands' conductivity masses, averaged over each edge's carriers at 300 K", "program": "The DFT code and BoltzTraP2 26.3.1"}, "notes": ["A carrier's mass is the harmonic mean over directions.", "The distance to the next band is the least at one k-point, among the states within 0.1 eV of the edge.", "A density-of-states mass is that of one band with both spins which would hold as many carriers.", "The moments are held in their order, which a real crystal may have lost at 300 K. Another order, even of nearly the same energy, can halve or double a heavy mass.", "Values are capped at 50 mₑ. A heavier mass is only rough, and the interpolation's noise can make it far too light.", "These masses can depend strongly on the U, and with the same U two codes differed by a quarter in one of our tests. Real carriers in such a crystal may hop as small polarons, which are left out.", "Coordinates of k are in the reciprocal axes of the conventional cell.", "The remaining notes are on the crystal's structure and ground state.", "r²SCAN+U+rVV10 can choose the wrong magnetic order, or give one to a crystal that really has none.", "A U can give moments to a compound with one d electron that really has none, as it does the metal SrVO₃, and VO₂, whose ions really pair."], "caution": "Some of these results are doubtful; see the notes after them.", "structure": {"cell": {"a": 7.287, "b": 7.936, "c": 9.932, "alpha": 73.68, "beta": 69.79, "gamma": 79.89}, "sites": [["K", "2i", 0.1742, 0.1834, 0.3634], ["V", "2i", 0.1966, 0.7325, 0.2491], ["V", "2i", 0.2468, 0.9853, 0.7315], ["H", "2i", 0.1345, 0.5201, 0.8389], ["H", "2i", 0.2171, 0.4497, 0.9939], ["H", "2i", 0.2765, 0.4951, 0.5739], ["H", "2i", 0.4434, 0.5264, 0.6576], ["H", "2i", 0.4326, 0.1635, 0.9144], ["H", "2i", 0.4538, 0.824, 0.9709], ["C", "2i", 0.0923, 0.4522, 0.956], ["C", "2i", 0.4165, 0.5465, 0.5522], ["P", "2i", 0.0454, 0.2323, 0.9704], ["P", "2i", 0.3976, 0.7797, 0.4769], ["O", "2i", 0.0191, 0.177, 0.6641], ["O", "2i", 0.0009, 0.8681, 0.8678], ["O", "2i", 0.1386, 0.7445, 0.0767], ["O", "2i", 0.204, 0.5251, 0.3251], ["O", "2i", 0.2226, 0.147, 0.8678], ["O", "2i", 0.2263, 0.8647, 0.5856], ["O", "2i", 0.3491, 0.8195, 0.3311], ["O", "2i", 0.4045, 0.1542, 0.5559], ["O", "2i", 0.4177, 0.8552, 0.7858], ["O", "2i", 0.4569, 0.7946, 0.0726]], "relaxed_in": "r²SCAN+U+rVV10 (U = 1 eV on V)", "starting_structure": "a measured one from the Crystallography Open Database"}, "values": {"electron_mass_mₑ": 26, "electron_masses_by_direction_mₑ": {"at 5° from c": 10, "at 12° from [1−10]": "over 50", "at 25° from [11−1]": "over 50"}, "electron_density_of_states_mass_mₑ": 10, "effective_density_of_conduction_states_at_300_K_per_cm3": 8e+20, "conduction_bottom_at": "zone-boundary point k = (0.5, 0, 0.5)", "distance_to_the_next_conduction_band_of_its_spin_eV": 0.02, "distance_to_the_conduction_bottom_of_the_other_spin_eV": 0.1, "hole_mass_mₑ": 47, "hole_masses_by_direction_mₑ": {"at 13° from [11−1]": 20, "along [1−1−1]": "over 50", "at 23° from [1−11]": "over 50"}, "hole_density_of_states_mass_mₑ": 11, "effective_density_of_valence_states_at_300_K_per_cm3": 9.2e+20, "valence_top_at": "zone-boundary point k = (0.5, 0, 0.5)", "distance_to_the_next_valence_band_of_its_spin_eV": 0.15, "distance_to_the_valence_top_of_the_other_spin_eV": 1.58}, "ground_state": {"method": "r²SCAN+U+rVV10", "program": "dft", "energy_above_hull_meV_per_atom": 135, "magnetic_order": "ferromagnetic", "kind_of_order_is_decided_in_this_method": false}, "notes_on_the_results": {"notes": ["Electrons, whose edge lies at the zone-boundary point k = (0.5, 0, 0.5): 10.5 mₑ at 5° from c, 62 at 12° from [1−10] and 310 at 25° from [11−1], with a harmonic mean of 26.2. Their density-of-states mass, that of one band with both spins which would hold as many carriers as all their valleys do, is 10.1 mₑ. At the edge's own wavevector, the next band of its spin lies 0.16 eV higher. Among the states within 0.1 eV of the edge, that vertical distance falls to about 0.02 eV. The other spin's edge lies about 0.10 eV higher.", "Holes, whose edge lies at the zone-boundary point k = (0.5, 0, 0.5): 20.4 mₑ at 13° from [11−1], 67 along [1−1−1] and 2600 at 23° from [1−11], with a harmonic mean of 46.7. Their density-of-states mass, that of one band with both spins which would hold as many carriers as all their valleys do, is 11.0 mₑ. At the edge's own wavevector, the next band of its spin lies 0.22 eV lower. Among the states within 0.1 eV of the edge, that vertical distance falls to about 0.15 eV. The other spin's edge lies about 1.58 eV lower.", "The gap of these bands, 1.97 eV, is well under HSE06's, 3.51, but HSE06 can overstate the gaps of such compounds, so either may be the nearer.", "The remaining notes are on the crystal's structure and ground state.", "The magnetic order is undecided, since the lowest states are too close to rank with confidence.", "The gap depends on the order: in r²SCAN+U+rVV10 and on the same k-points, another state, with opposed spins and no net moment, has a gap that is 0.12 eV wider."], "on_the_method": {"known_error": "We have no test on magnets or on bands as narrow as its electrons' and holes', whose masses depend strongly on the functional and the U, and whose real carriers often hop as small polarons."}}, "run_times": {"this_property": ["r²SCAN+U+rVV10 single point with band energies, 5 runs (46 atoms, 80 k-points, spin-polarised): from 91 s (bands at 2 k-points) to 4.6 min (bands at 210 k-points) on 16 vCPUs, summing to 14 min.", "BoltzTraP2, band interpolation and Boltzmann transport (46 atoms, 7 bands, 231 irreducible k-points): 5 s on 4 vCPUs (AMD EPYC).", "Together these used 3.7 vCPU-hours."]}}